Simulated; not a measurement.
{"formula": "YScAl2", "space_group": "P4/mmm", "property": "Bader charges", "method": {"name": "r²SCAN, with Bader's analysis of the density", "program": "our DFT code", "known_error": "In our tests on over 100 crystals, our DFT code's and VASP's mean charges of an element differed by 0.01 e in the median, and by about 0.3 e at most, in perchlorates, where our DFT code's match a calculation with all the electrons."}, "notes": ["A Bader charge is not an oxidation state: in a salt it's usually smaller, and in an alloy it also counts how the atoms share the space.", "Our own script averages the atoms' charges, and gives any maximum of the density on a bond between two like atoms of a non-metal or metalloid to those atoms.", "Electrons between the atoms, as in an electride, count as an atom's unless the density has a maximum there."], "structure": {"cell": {"a": 3.496, "c": 6.95}, "sites": [["Y", "1a", 0, 0, 0], ["Sc", "1b", 0, 0, 0.5], ["Al", "2h", 0.5, 0.5, 0.2749]], "relaxed_in": "r²SCAN", "starting_structure": "a calculated one from the Alexandria database"}, "values": {"mean_charges_e": {"Y": 1.31, "Sc": 1.3, "Al": -1.3}, "mean_basin_volumes_Å3": {"Y": 17.6, "Sc": 12.8, "Al": 27.3}}, "ground_state": {"method": "r²SCAN", "program": "our DFT code", "energy_above_hull_meV_per_atom": 35, "magnetic_order": "none"}, "run_times": {"this_property": ["Our DFT code, r²SCAN single point with Bader charges (4 atoms, 2,560 k-points): 12 s on 4 vCPUs (AMD EPYC)."]}}